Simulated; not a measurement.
{"formula": "Mn7(PO4)6", "space_group": "P-1", "property": "relaxed structure and formation energy", "method": {"name": "r²SCAN+U (U = 1.7 eV on Mn)", "program": "dft", "known_error": "On oxides and halides with a U in our tests, it missed measured formation enthalpies by 0.03 eV per atom and volumes by 1% on average. Its competing phases and elements may have used any of our builds. Put on one zero, their energies agreed within 0.13 meV per atom in nine of ten, but about one magnetic run in fifty ended in another state."}, "notes": ["A learned potential took the relaxation's first steps, and DFT finished it. No distortion of lower symmetry was looked for, except any that an order of spins or orbitals brings, so the crystal may be unstable against one.", "The hull is built from a list of measured and predicted phases of these elements, in the same method. Most of those were relaxed by a learned potential and then loosely by DFT, which in a few left the potential's cell as it was.", "The energies of the metals with a U, and of O₂, F₂ and Cl₂, each have a shift that is fitted to measured formation enthalpies.", "A label such as Mn1 counts that element's sites, in the structure's order.", "The formation energy is relative to Mn's fitted energy, black P (measured enthalpies usually start from red P or else from white P, which lies higher) and O₂'s fitted energy.", "Our list of phases has no other structure of this formula, so none was compared.", "The relaxed crystal is itself among the listed phases, one from the Materials Project.", "In our tests on oxides of divalent Mn or Ni, the gap in r²SCAN with a U was mostly too narrow, by up to 1.8 eV.", "r²SCAN+U can choose the wrong magnetic order, or give one to a crystal that really has none."], "caution": "Some of these results are doubtful; see the notes after them.", "values": {"formation_energy_eV_per_atom": -2.367, "energy_above_hull_meV_per_atom": 5, "band_gap_eV": 0.53, "gap_is_direct": false, "least_direct_gap_eV": 0.74, "density_g_per_cm3": 3.69, "volume_Å3_per_atom": 11.6, "magnetic_order": "ferrimagnetic", "kind_of_order_is_decided_in_this_method": false, "net_moment_μB_per_formula_unit": 21.0, "dimensions_of_bonding": 3, "is_polar": false, "nearest_neighbours_Å": {"P–O": 1.5, "Mn–O": 1.83}, "neighbours": {"Mn1 and Mn3": "6 O at 2.07 to 2.50 Å", "Mn2": "5 O at 1.89 to 2.02 Å", "Mn4": "6 O at 1.83 to 2.16 Å [MnO₆ octahedron, uneven bonds, angles 78 to 111°]", "P1, P2 and P3": "4 O at 1.50 to 1.58 Å", "O1, O3, O5, O8, O9 and O12": "1 P at 1.53 to 1.58 Å and 2 Mn at 1.93 to 2.20 Å", "O2, O6, O7 and O11": "1 P at 1.50 to 1.53 Å and 1 Mn at 1.83 to 2.02 Å (P–O–Mn 139 to 149°)", "O4": "1 P at 1.51 Å and 2 Mn at 2.24 and 2.50 Å", "O10": "1 P at 1.56 Å and 2 Mn at 2.01 and 2.32 Å"}, "shortest_distances_of_other_pairs_Å": {"Mn–Mn": 3.09}, "lowest_mixture_of_other_formulas": [{"formula": "MnPO4", "space_group": "P2_1/c", "share_of_atoms": 0.513, "formation_energy_eV_per_atom": -2.34, "structure_is_by_analogy": true}, {"formula": "Mn2P2O7", "space_group": "C2/m", "share_of_atoms": 0.396, "formation_energy_eV_per_atom": -2.459}, {"formula": "Mn7O8(PO4)", "space_group": "I4_1/acd", "share_of_atoms": 0.09, "formation_energy_eV_per_atom": -2.173, "structure_is_by_analogy": true}], "energy_above_that_mixture_meV_per_atom": 5}, "structure": {"cell": {"a": 6.337, "b": 8.335, "c": 9.147, "alpha": 100.45, "beta": 108.38, "gamma": 103.17}, "sites": [["Mn", "1a", 0, 0, 0], ["Mn", "2i", 0.0631, 0.7544, 0.5441], ["Mn", "2i", 0.269, 0.8007, 0.2547], ["Mn", "2i", 0.3659, 0.4457, 0.1069], ["P", "2i", 0.1092, 0.6115, 0.8518], ["P", "2i", 0.2376, 0.1642, 0.7733], ["P", "2i", 0.392, 0.2248, 0.3654], ["O", "2i", 0.0186, 0.2041, 0.6654], ["O", "2i", 0.1019, 0.6113, 0.6836], ["O", "2i", 0.1156, 0.5217, 0.1606], ["O", "2i", 0.1454, 0.7821, 0.9625], ["O", "2i", 0.2279, 0.2009, 0.9434], ["O", "2i", 0.2246, 0.9808, 0.7142], ["O", "2i", 0.2413, 0.2571, 0.4621], ["O", "2i", 0.2731, 0.0511, 0.2376], ["O", "2i", 0.3123, 0.5347, 0.9222], ["O", "2i", 0.3678, 0.7711, 0.5135], ["O", "2i", 0.4414, 0.3689, 0.2866], ["O", "2i", 0.461, 0.2842, 0.7747]], "relaxed_in": "r²SCAN+U (U = 1.7 eV on Mn)", "before_relaxation": {"source": "a calculated one from the Alexandria database", "space_group": "P-1", "cell": {"a": 6.423, "b": 8.485, "c": 9.279, "alpha": 99.31, "beta": 108.63, "gamma": 103.24}, "sites": [["Mn", "1a", 0, 0, 0], ["Mn", "2i", 0.0698, 0.7695, 0.5504], ["Mn", "2i", 0.2661, 0.7937, 0.2519], ["Mn", "2i", 0.3654, 0.4423, 0.1069], ["P", "2i", 0.1098, 0.6155, 0.855], ["P", "2i", 0.2407, 0.1702, 0.7755], ["P", "2i", 0.3876, 0.2139, 0.3622], ["O", "2i", 0.0208, 0.21, 0.6688], ["O", "2i", 0.1074, 0.6253, 0.691], ["O", "2i", 0.1151, 0.5183, 0.1618], ["O", "2i", 0.1431, 0.7799, 0.9676], ["O", "2i", 0.2295, 0.2012, 0.9439], ["O", "2i", 0.2306, 0.9905, 0.7178], ["O", "2i", 0.2375, 0.2403, 0.4589], ["O", "2i", 0.2712, 0.0455, 0.2338], ["O", "2i", 0.3112, 0.5367, 0.9226], ["O", "2i", 0.374, 0.7851, 0.517], ["O", "2i", 0.4388, 0.3611, 0.288], ["O", "2i", 0.4618, 0.2901, 0.7762]]}}, "notes_on_the_results": {"notes": ["Through its 5 to 6 O, each Mn shares edges with 1 to 3 Mn, and corners with 0 to 2 Mn (Mn–O–Mn 117°) and 5 to 6 P. Through their 4 O, P1 and P2 each share corners with 7 Mn. Through its 4 O, P3 shares corners with 6 Mn.", "The magnetic order is undecided, since the lowest states are too close to rank with confidence.", "The gap depends on the order: in r²SCAN+U and on the same k-points, another state, with opposed spins and no net moment, has a gap that is 0.31 eV wider.", "Occupations of the d shells' natural orbitals, out of 1 for each spin, with U = 1.7 eV on Mn: Mn1, majority 1.00 × 3, 0.99 × 2 and minority 0.08, 0.07, 0.02 × 3; Mn2, majority 0.99 × 3, 0.98, 0.44 and minority 0.22, 0.12, 0.08, 0.07, 0.06; Mn3, majority 1.00 × 2, 0.99 × 2, 0.98 and minority 0.09, 0.06, 0.03, 0.02 × 2; Mn4, majority 1.00, 0.99 × 3, 0.43 and minority 0.22, 0.13, 0.08, 0.07, 0.04.", "The electrons with a U may settle in several states, and this is the lowest that a search found in this cell.", "The band gap is indirect, from a point near k = (−0.52, 0.3, 0.4) to Γ. Both edges of the gap belong to the majority spin. The least direct gap within one spin lies at a point near k = (0.01, 0.1, 0.07). Here k is in the reciprocal axes of the conventional cell."]}, "run_times": {"relaxation_and_ground_state": ["The learned potential PET-OMat, first guess at the structure, which DFT may not use (37 atoms): 12 s on 4 vCPUs (Intel Xeon).", "r²SCAN+U single point, 60 runs (spin-polarised): from 10 s (37 atoms, 12 k-points, light settings) to 1.9 min (74 atoms, 48 k-points) on 16 vCPUs, summing to 42 min.", "r²SCAN+U search for the lowest filling of the orbitals, 2 runs (37 atoms, 8 k-points, spin-polarised, light settings): 48 s to 2.1 min each on 4 vCPUs (AMD EPYC).", "r²SCAN+U relaxation, 4 runs (spin-polarised): from 99 s (37 atoms, 60 k-points, 8 steps) to 2.2 min (74 atoms, 24 k-points, 8 steps) on 16 vCPUs (AMD EPYC), summing to 7.8 min.", "r²SCAN+U single point with band energies, 3 runs (37 atoms, 96 k-points, spin-polarised): from 65 s (bands at 15 k-points) to 2.0 min (bands at 185 k-points) on 16 vCPUs (AMD EPYC), summing to 4.4 min.", "Together these used 15 vCPU-hours."]}}